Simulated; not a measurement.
{"formula": "Cr2CoNi3", "space_group": "P2/c", "property": "a calculation that gave no result", "of": {"calculation": "magnetocrystalline anisotropy", "settings": {"functional": "r2SCAN", "self-consistent": false}}, "method": {"name": "magnetocrystalline anisotropy, for the crystal as relaxed in r²SCAN", "program": "dft"}, "notes": ["The remaining notes are on the crystal's structure and ground state.", "r²SCAN puts the magnetic metals Cr, Fe and Co too low in energy beside many of their compounds, so one that has been made can seem unstable, most of all where that element is among its competing phases.", "r²SCAN can give a metal moments that are too large, or that the real one lacks, and can choose the wrong order.", "r²SCAN's large moments on Cr made several metals' volumes over 5% too large in our tests."], "structure": {"cell": {"a": 4.362, "b": 7.546, "c": 4.397, "beta": 110.03}, "sites": [["Cr", "2e", 0, 0.0912, 0.25], ["Cr", "2f", 0.5, 0.5921, 0.25], ["Co", "2e", 0, 0.746, 0.25], ["Ni", "2e", 0, 0.4185, 0.25], ["Ni", "2f", 0.5, 0.2491, 0.25], ["Ni", "2f", 0.5, 0.9203, 0.25]], "relaxed_in": "r²SCAN", "starting_structure": "a calculated one from the Alexandria database"}, "ground_state": {"method": "r²SCAN", "program": "dft", "energy_above_hull_meV_per_atom": 107, "magnetic_order": "antiferromagnetic"}, "notes_on_the_results": {"notes": ["The anisotropy is not settled, since the spins' response to spin–orbit coupling comes out unstable. An unstable response may be the method's fault, or the calculated collinear order may be no minimum."]}, "run_times": {"this_calculation": ["r²SCAN single point with force-theorem magnetic anisotropy, stopped by an error, 3 runs (12 atoms, 288 k-points, spin-polarised): 1.7 to 6.8 min each on 16 vCPUs, summing to 13 min."]}}